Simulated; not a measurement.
{"formula": "Ti2PtGa3", "space_group": "P6_3/mmc", "property": "magnetic ground state among collinear orders", "method": {"name": "r²SCAN", "program": "dft", "known_error": "On metals with no moment on V to Ni or in an f shell in our tests, it told rightly whether a magnet has a net moment or is an antiferromagnet in 4 of 7, gave moments to 7 of 18 that have no magnetic order, and made weak magnets' moments several times too large. Its competing phases and elements may have used any of our builds. Put on one zero, their energies agreed within 0.13 meV per atom in nine of ten, but about one magnetic run in fifty ended in another state."}, "notes": ["The moments are spins alone, and a site's is that within a sphere whose radius is about 0.4 of its atom's shortest bond.", "The values with spin–orbit coupling rest on a further run, with no atom moved and the spins started along c. All the others leave it out.", "r²SCAN can give a metal moments that are too large, or that the real one lacks, and can choose the wrong order."], "caution": "Some of these results are doubtful; see the notes after them.", "values": {"magnetic_order": "antiferromagnetic", "kind_of_order_is_decided_in_this_method": false, "net_moment_μB_per_formula_unit": 0.0, "site_moments_μB": {"Ti": [0.97, -0.97], "Ga": 0.0}, "with_spin_orbit": {"sizes_of_spin_moments_μB": {"Ti": 0.96}}, "without_it_on_the_same_k_points": {"sizes_of_spin_moments_μB": {"Ti": 0.97}}, "list_of_orders": [{"order": "parallel spins", "energy_meV_per_magnetic_atom": 0}, {"order": "the ground state's order (spins opposed in none of the Ti–Ti pairs at 2.97 Å, 1/3 at 3.16 Å and all at 6.04 Å)", "energy_meV_per_magnetic_atom": 2.1}, {"order": "spins opposed in none of the Ti–Ti pairs at 2.97 Å, 1/3 at 3.16 Å and 2/3 at 6.04 Å", "energy_meV_per_magnetic_atom": 9.2}, {"order": "spins opposed in all of the Ti–Ti pairs at 2.97 Å, none at 3.16 Å and none at 6.04 Å", "energy_meV_per_magnetic_atom": 22}]}, "structure": {"cell": {"a": 5.145, "c": 8.097}, "sites": [["Ti", "4f", "1/3", "2/3", 0.0698], ["Pt", "2a", 0, 0, 0], ["Ga", "6h", 0.8269, 0.6538, 0.25]], "relaxed_in": "r²SCAN", "starting_structure": "a calculated one from the Alexandria database"}, "ground_state": {"method": "r²SCAN", "program": "dft", "energy_above_hull_meV_per_atom": 67}, "notes_on_the_results": {"notes": ["By their coarse meshes of k-points, the list's energies can be several meV off.", "The magnetic order is undecided, since the lowest states are too close to rank with confidence. One of them has a net moment of 2.6 μB per formula unit, and the values are for another. Spins are parallel out to 2.92 Å, and opposed in 1/3 of the Ti–Ti pairs at 3.18 Å. The spins form (100) layers 1.5 to 3.0 Å apart, two up and two down.", "This is the lowest state found from 11 collinear starts. The list's distances and energies, per Ti, are from rougher runs with fewer k-points, on the structure relaxed from parallel spins. With the two compared states relaxed and with the full k-points, this state lies 3.4 meV per Ti below parallel spins. The list leaves out further states, from +22 up.", "In its magnetic order, a distortion strains the crystal by up to 0.3% and shifts atoms by up to 0.03 Å, which is averaged out in the structure that is given."]}}